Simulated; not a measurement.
{"formula": "LuOBr", "space_group": "P4/nmm", "property": "band gap under pressure", "method": {"name": "r²SCAN+rVV10, from cells of slightly less and more volume with the shape and atoms relaxed, at 0 K", "program": "dft", "known_error": "In our tests of r²SCAN on nine mostly stiff crystals without moments, the gap's dE/d ln V was on average 1.0 eV from the measured one and its dE/dP 7 meV per GPa, though a soft crystal's error per GPa can be many times that."}, "notes": ["Its molecules, chains or layers are only weakly bound to one another, so the modulus, and any slope per GPa, is rough.", "The remaining notes are on the crystal's structure and ground state.", "A real form can lie above another if it is made at high pressure or temperature. DFT can also misrank two forms, as r²SCAN puts rutile above anatase, and hcp Co above bcc.", "The gap in r²SCAN+rVV10 is typically 20 to 30% too narrow, by our tests."], "values": {"gap_slope_with_pressure_meV_per_GPa": -90.5, "gap_slope_with_log_volume_eV": 2.69, "least_direct_gap_slope_with_log_volume_eV": 2.69, "hydrostatic_bulk_modulus_GPa": 29.7}, "structure": {"origin_choice": 2, "cell": {"a": 3.743, "c": 8.298}, "sites": [["Lu", "2c", 0.25, 0.25, 0.1334], ["O", "2a", 0.75, 0.25, 0], ["Br", "2c", 0.25, 0.25, 0.67]], "relaxed_in": "r²SCAN+rVV10", "starting_structure": "a measured one from the Crystallography Open Database"}, "ground_state": {"method": "r²SCAN+rVV10", "program": "dft", "energy_above_hull_meV_per_atom": 13, "band_gap_eV": 4.72, "magnetic_order": "none"}, "notes_on_the_results": {"notes": ["With 2% less and more volume (steps of 0.02 in ln V), and the shape and atoms relaxed, the pressure changes by +0.66 and −0.53 GPa, which is a bulk modulus of 29.7 GPa. Each 1% of volume changes a by 0.07% and c by 0.86%.", "The r²SCAN+rVV10 gap changes by −52 meV when squeezed and by +56 meV when stretched, so dE/d ln V is 2.69 eV and dE/dP is −90.5 meV per GPa.", "The gap stays direct, so the least direct gap has nearly the same slope.", "The remaining notes are on the crystal's structure and ground state.", "The crystal lies 13 meV per atom above another structure of this formula, one from Alexandria in space group R-3m."]}, "run_times": {"this_property": ["r²SCAN+rVV10 relaxation in a fixed cell, 5 runs (6 atoms, 294 k-points): from 7 s (1 step) to 13 s (4 steps) on 4 vCPUs (AMD EPYC), summing to 57 s.", "r²SCAN+rVV10 single point with band energies, 3 runs (6 atoms, 72 k-points): from 6 s (bands at 26 k-points) to 7 s (bands at 43 k-points) on 4 vCPUs (AMD EPYC), summing to 20 s.", "Together these used 5.1 vCPU-minutes."]}}